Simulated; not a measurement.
{"formula": "Ag3(AsF6)Br2", "space_group": "C2/m", "property": "band gap", "method": {"name": "HSE06, without phonons or spin–orbit coupling, but for the values that name the coupling", "program": "dft", "known_error": "In our tests on 80 compounds of Cu or Ag, HSE06 missed the measured gap by 0.35 eV on average, and was usually too narrow."}, "notes": ["Coordinates of k are in the reciprocal axes of the conventional cell."], "values": {"band_gap_eV": 2.96, "gap_type": "indirect, but nearly direct", "valence_top_at": "zone-boundary point k = (1, 0, −0.5)", "conduction_bottom_at": "Γ", "least_direct_gap_eV": 2.97, "least_direct_gap_at": "Γ", "band_gap_with_spin_orbit_eV": 2.95}, "structure": {"cell": {"a": 13.595, "b": 6.876, "c": 4.649, "beta": 92.23}, "sites": [["Ag", "2a", 0, 0, 0], ["Ag", "4f", 0.25, 0.25, 0.5], ["As", "2d", 0, 0.5, 0.5], ["Br", "4i", 0.1885, 0, 0.1174], ["F", "4i", 0.4005, 0, 0.7239], ["F", "8j", 0.058, 0.3195, 0.7092]], "relaxed_in": "r²SCAN", "starting_structure": "a calculated one from the Alexandria database"}, "ground_state": {"method": "r²SCAN", "program": "dft", "energy_above_hull_meV_per_atom": 0, "band_gap_eV": 2.01, "magnetic_order": "none"}, "notes_on_the_results": {"notes": ["The gap with spin–orbit coupling is HSE06's, less the 0.01 eV that the coupling takes from the gap in r²SCAN on this structure."]}, "run_times": {"this_property": ["HSE06 single point with band energies (12 atoms, 48 k-points, bands at 3 k-points): 12 s on 16 vCPUs (AMD EPYC).", "r²SCAN+SOC single point with band energies (12 atoms, 48 k-points, with a search for the band edges over many further k-points): 6 s on 16 vCPUs (AMD EPYC).", "Together these used 4.8 vCPU-minutes.", "Of these, the runs added for a study of the band edges with spin–orbit coupling (methods run: r²SCAN+SOC) used 96 vCPU-seconds.", "A calculation may also rest on runs that weren't added for it."]}}